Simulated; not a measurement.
{"formula": "Mg3ZrIr4", "space_group": "Im-3m", "property": "optical response and colour of a metal", "method": {"name": "r²SCAN", "program": "dft", "known_error": "In our tests on 21 metals, its reflectance near 633 nm missed the measured one by 4 percentage points in the median, but by 19 to 28 in copper, TiN and AuAl₂, and in an earlier test by 38 in VN."}, "notes": ["The spectrum is that of independent particles, without local fields or spin–orbit coupling. The free electrons' damping isn't calculated, but taken as 0.1 eV. The transitions between bands are smeared by 0.1 eV, and their lifetimes, which would smooth peaks and dips, are left out.", "A reflectance is a flat surface's at normal incidence, and the colour is that of its mirror reflection in daylight. They and ε are means over polarisations. The film is free-standing and has that mean ε, and the sunlight is AM1.5G. The sphere is far smaller than the wavelength, and a value for a range is a mean over photon energy. The dip is the lowest clear local minimum from 390 to 750 nm, and its place is only rough.", "The lowest plasmon is taken as the first energy at which ε₁ rises through zero with an ε₂ under 2, or under 5 if that zero is sharp. The strongest peak of energy loss can lie far higher. Over 8 eV ε₁ often grazes zero, so the plasmon can be many eV wide, and another zero could have counted. Its energy hasn't been tested against measurement."], "values": {"unscreened_plasma_energy_of_free_electrons_eV": 6.0, "lowest_plasmon_eV": 15.27, "interband_onset_eV": null, "reflectance_percent": {"450 nm": 53, "550 nm": 55, "633 nm": 51, "650 nm": 50}, "permittivity_at_633_nm": {"ε1": 4.6, "ε2": 20}, "dip_in_reflectance": {"wavelength_nm": 750, "reflectance_percent": 46}, "interband_ε2": {"0.5 eV": 55, "0.75 eV": 41, "1 eV": 20, "1.25 eV": 14, "1.5 eV": 12, "2 eV": 20, "3 eV": 14, "5 eV": 7.8}, "colour_CIELAB": {"L*": 79, "a*": -2, "b*": 0, "C*": 2}, "sunlight_absorbed_by_an_opaque_piece_percent": 39, "daylight_through_a_10_nm_film_percent": 21, "absorption_of_a_small_sphere_in_water_um2_per_um3": {"400 to 700 nm": 14, "700 to 1350 nm": 7.3}, "mean_interband_ε2_from_800_to_2500_nm": 27}, "structure": {"cell": {"a": 6.282}, "sites": [["Mg", "6b", 0, 0.5, 0.5], ["Zr", "2a", 0, 0, 0], ["Ir", "8c", 0.25, 0.25, 0.25]], "relaxed_in": "r²SCAN", "starting_structure": "a calculated one from the Alexandria database"}, "ground_state": {"method": "r²SCAN", "program": "dft", "energy_above_hull_meV_per_atom": 24, "magnetic_order": "none"}, "notes_on_the_results": {"notes": ["The mean ε₁ first rises through zero at 1.60 eV, but with an ε₂ of 14 that is too damped to count as a plasmon. The lowest zero that is sharp, or has little loss, is the plasmon at 15.27 eV.", "Up to 8 eV, the mean ε₂ of the transitions between bands has a local peak of 22 at 2.2 eV. It is already over 1 at 0.3 eV, the lowest energy that is looked at, so no onset is given. A clear window, in which it stays under 1 just above the plasmon, is looked for only where the plasmon lies under 5 eV.", "Between 0.5 and 5 eV, a small sphere of it in water absorbs with its most prominent peak at 1.52 eV, where its cross-section for each volume is 13 μm² per μm³ and ε is −3.0 + 13i. By 5 eV that cross-section has risen further, to 57. The sphere's plasmon needs ε₁ near −3.5 and a small ε₂.", "The remaining notes are on the crystal's structure and ground state.", "Another structure of this formula, one built by analogy with a form of Mg₃ZrCd₄, in space group P4/mmm, lies 17 meV per atom below the crystal."]}, "run_times": {"this_property": ["r²SCAN single point with independent-particle optics (8 atoms, 8×8×8 k-mesh, 119 bands, k·p interpolation between the k-points): 1.8 min on 4 vCPUs (Intel Xeon)."]}}